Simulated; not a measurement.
{"formula": "C13H15ClO", "space_group": "P-1", "property": "band gap", "method": {"name": "HSE06, without phonons or spin–orbit coupling, but for the values that name the coupling", "program": "dft", "known_error": ""}, "notes": ["Coordinates of k are in the reciprocal axes of the conventional cell."], "structure": {"cell": {"a": 5.587, "b": 9.817, "c": 10.86, "alpha": 100.47, "beta": 102.36, "gamma": 103.53}, "sites": [["C", "2i", 0.0215, 0.103, 0.344], ["C", "2i", 0.0312, 0.0546, 0.2169], ["C", "2i", 0.0949, 0.6319, 0.8726], ["C", "2i", 0.0983, 0.5106, 0.7637], ["C", "2i", 0.1738, 0.5777, 0.3111], ["C", "2i", 0.1835, 0.0417, 0.8724], ["C", "2i", 0.1996, 0.9423, 0.6178], ["C", "2i", 0.2449, 0.4135, 0.8232], ["C", "2i", 0.2368, 0.5778, 0.6718], ["C", "2i", 0.3449, 0.7239, 0.9579], ["C", "2i", 0.3588, 0.8131, 0.0705], ["C", "2i", 0.4147, 0.0366, 0.709], ["C", "2i", 0.411, 0.0888, 0.8374], ["H", "2i", 0.1675, 0.663, 0.3896], ["H", "2i", 0.1626, 0.3715, 0.8962], ["H", "2i", 0.1766, 0.0803, 0.9713], ["H", "2i", 0.2051, 0.0943, 0.1896], ["H", "2i", 0.1413, 0.6505, 0.6299], ["H", "2i", 0.203, 0.9033, 0.5185], ["H", "2i", 0.1808, 0.8107, 0.0967], ["H", "2i", 0.2823, 0.5107, 0.3537], ["H", "2i", 0.2357, 0.3221, 0.746], ["H", "2i", 0.2762, 0.6272, 0.248], ["H", "2i", 0.2357, 0.4917, 0.592], ["H", "2i", 0.4462, 0.4709, 0.8687], ["H", "2i", 0.4357, 0.6371, 0.7209], ["H", "2i", 0.4113, 0.9275, 0.3197], ["H", "2i", 0.4836, 0.2867, 0.0697], ["O", "2i", 0.1056, 0.3475, 0.1111], ["Cl", "2i", 0.2899, 0.2243, 0.4559]], "relaxed_in": "r²SCAN+rVV10", "starting_structure": "a measured one from the Crystallography Open Database"}, "values": {"band_gap_eV": 3.51, "gap_type": "indirect, but nearly direct", "valence_top_at": "zone-boundary point k = (0.5, 0, 0)", "conduction_bottom_at": "zone-boundary point k = (0.5, −0.5, 0)", "least_direct_gap_eV": 3.52, "least_direct_gap_at": "zone-boundary point k = (0.5, −0.5, 0)", "band_gap_with_spin_orbit_eV": 3.51}, "ground_state": {"method": "r²SCAN+rVV10", "program": "dft", "energy_above_hull_meV_per_atom": 155, "band_gap_eV": 2.68, "magnetic_order": "none"}, "notes_on_the_results": {"notes": ["Spin–orbit coupling doesn't change the gap in r²SCAN on this structure, and so is taken not to change HSE06's.", "The remaining notes are on the crystal's structure and ground state.", "Its volume ends 6% smaller than in the measured structure from which it began. The calculation leaves out thermal and zero-point expansion."]}, "run_times": {"this_property": ["HSE06 single point with band energies (60 atoms, 20 k-points, bands at 7 k-points): 28 s on 32 vCPUs (AMD EPYC).", "r²SCAN single point, 2 runs (60 atoms): 7 s (20 k-points) and 18 s (84 k-points) on 16 vCPUs (AMD EPYC).", "r²SCAN single point with band energies, 3 runs (60 atoms, 20 k-points): from 9 s (bands at 15 k-points) to 21 s (bands at 83 k-points) on 16 vCPUs (AMD EPYC), summing to 45 s.", "r²SCAN+SOC single point with band energies (60 atoms, 20 k-points, with a search for the band edges over many further k-points): 28 s on 16 vCPUs (AMD EPYC).", "Together these used 41 vCPU-minutes.", "Of these, the runs added for a study of the band edges with spin–orbit coupling (methods run: r²SCAN, r²SCAN+SOC) used 26 vCPU-minutes.", "A calculation may also rest on runs that weren't added for it."]}}